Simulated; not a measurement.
{"formula": "CaIn2SnO6", "space_group": "R3", "property": "Raman spectrum", "method": {"name": "harmonic modes at Γ, from force constants, Born charges and Raman tensors by perturbation theory in r²SCAN, with Placzek's formula for a powder's areas at 532 nm and 300 K, off resonance", "program": "The DFT code, with our own scripts for the modes, their symmetries and their areas", "known_error": "In our tests on 40 insulators, half of 110 measured Raman lines were met within 1.4%, and nine in ten within 7%; the line of largest area was the one that is measured strongest in 8 of 10 crystals (whose spectra we took from memory), and no efficiency was set against a measured one."}, "notes": ["Strongest means of largest area. Widths aren't calculated, and a narrow line may stand taller.", "Only a few kinds of bond are examined in naming a mode's motion, so it may also stretch others.", "Stability away from Γ wasn't calculated.", "The values leave out spin–orbit coupling.", "The remaining notes are on the crystal's structure and ground state.", "The gap of an oxide of Zn, Cd, In or tetravalent Sn in r²SCAN is often half the real one."], "caution": "Some of these results are doubtful; see the notes after them.", "structure": {"cell": {"a": 5.53, "c": 14.744}, "sites": [["Ca", "3a", 0, 0, 0], ["In", "3a", 0, 0, 0.2156], ["In", "3a", 0, 0, 0.7206], ["Sn", "3a", 0, 0, 0.5128], ["O", "9b", 0.0118, 0.3579, 0.7827], ["O", "9b", 0.0635, 0.6897, 0.2755]], "relaxed_in": "r²SCAN", "starting_structure": "a calculated one from the Alexandria database"}, "values": {"lines_allowed_by_symmetry": 18, "strongest_line_cm-1": 443, "strongest_line_percent_of_area": 19, "strongest_line_efficiency_1e-9_per_cm_per_sr": 37, "total_efficiency_1e-9_per_cm_per_sr": 190, "lines": [{"frequency_cm-1": 135, "symmetry": "A", "area_percent_of_strongest": 27, "kinetic_energy_and_motion": "In 67%, Sn 23%"}, {"frequency_cm-1": 171, "symmetry": "E", "area_percent_of_strongest": 3, "kinetic_energy_and_motion": "In 83%"}, {"frequency_cm-1": 192, "symmetry": "A", "area_percent_of_strongest": 49, "kinetic_energy_and_motion": "In 51%, Ca 27%"}, {"frequency_cm-1": 208, "symmetry": "E", "area_percent_of_strongest": 26, "kinetic_energy_and_motion": "In 46%, Sn 30%, Ca 16%"}, {"frequency_cm-1": 236, "symmetry": "A", "area_percent_of_strongest": 26, "kinetic_energy_and_motion": "Ca 45%, O 35%, In 19%"}, {"frequency_cm-1": 247, "symmetry": "E", "area_percent_of_strongest": 18, "kinetic_energy_and_motion": "O 49%, Ca 39%"}, {"frequency_cm-1": 268, "symmetry": "E", "area_percent_of_strongest": 47, "kinetic_energy_and_motion": "O 64%, Ca 25%"}, {"frequency_cm-1": 308, "symmetry": "A", "area_percent_of_strongest": 4, "kinetic_energy_and_motion": "O 48%, Sn 31%"}, {"frequency_cm-1": 309, "symmetry": "E", "area_percent_of_strongest": 10, "kinetic_energy_and_motion": "O 78%"}, {"frequency_cm-1": 359, "symmetry": "A", "area_percent_of_strongest": 7, "kinetic_energy_and_motion": "O 96%"}, {"frequency_cm-1": 390, "symmetry": "E", "area_percent_of_strongest": 46, "kinetic_energy_and_motion": "O 94%; stretches In–O"}, {"frequency_cm-1": 443, "symmetry": "A", "area_percent_of_strongest": 100, "kinetic_energy_and_motion": "O 97%; stretches In–O"}, {"frequency_cm-1": 445, "symmetry": "E", "area_percent_of_strongest": 28, "kinetic_energy_and_motion": "O 90%; stretches Sn–O and In–O"}, {"frequency_cm-1": 488, "symmetry": "A", "area_percent_of_strongest": 5, "kinetic_energy_and_motion": "O 94%; stretches Sn–O"}, {"frequency_cm-1": 495, "symmetry": "E", "area_percent_of_strongest": 8, "kinetic_energy_and_motion": "O 97%; stretches In–O and Sn–O"}, {"frequency_cm-1": 582, "symmetry": "E", "area_percent_of_strongest": 4, "kinetic_energy_and_motion": "O 97%; stretches In–O"}, {"frequency_cm-1": 609, "symmetry": "A", "area_percent_of_strongest": 72, "kinetic_energy_and_motion": "O 99%; stretches Sn–O and In–O"}, {"frequency_cm-1": 617, "symmetry": "A", "area_percent_of_strongest": 42, "kinetic_energy_and_motion": "O 100%; stretches In–O"}], "optical_modes_by_where_symmetry_allows_them": {"Raman and infrared": "9A + 9E"}, "mean_electronic_permittivity": 4.06}, "ground_state": {"method": "r²SCAN", "program": "dft", "energy_above_hull_meV_per_atom": 35, "magnetic_order": "none"}, "notes_on_the_results": {"notes": ["The line at 609 cm⁻¹ is 72% as strong as the strongest, so the calculation's error could make them change places.", "In the vibration at 443 cm⁻¹, with the largest move of an atom taken as 0.1 Å, the first-order changes of length include 0.00 to +0.02 Å for Sn–O (2.07 to 2.11 Å long, and changing most at 2.11), −0.09 to +0.08 Å for In–O (2.11 to 2.28 Å long, and changing most at 2.28) and −0.05 to −0.04 Å for Ca–O (2.26 to 2.44 Å long).", "For the three strongest lines, the sites with at least 15% of the kinetic energy are: O1 (73%) and O2 (24%) in the A line at 443 cm⁻¹; O2 (88%) in the A line at 609 cm⁻¹; In2 (46%) and Ca (27%) in the A line at 192 cm⁻¹. An element's sites are numbered in the structure's order.", "With a least direct gap of only 2.51 eV in r²SCAN, the Raman strengths are rough, and in our test a gap of 1.2 eV gave ZnO the wrong strongest line. They grow fast as a gap narrows, so any error in the gap shows in them, and a laser of 2.33 eV that is near the real gap, or above it, gives other strengths, by resonance.", "Polar modes are given at their transverse frequencies, with only the Raman area that is scattered within about 15 cm⁻¹ of those. Their longitudinal and oblique waves scatter at other frequencies, up to 633 cm⁻¹, and are left out of the lines, the total and the shares."]}, "run_times": {"this_property": ["r²SCAN DFPT Γ-point phonons, permittivity and Born charges with their ground state (10 atoms, 5×5×5 k-mesh, further k-points of its own for the field's response): 52 s on 16 vCPUs (AMD EPYC).", "r²SCAN DFPT Raman tensors and χ⁽²⁾ with their ground state (10 atoms, 4×4×4 k-mesh, 6×6×6 k-mesh for the density and further k-points of its own for the field's response): 2.8 min on 16 vCPUs (Intel Xeon).", "Together these used 58 vCPU-minutes."]}}